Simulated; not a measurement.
{"formula": "SrRhGe3", "space_group": "I4mm", "property": "core-level binding energy in X-ray photoemission", "of": {"line": "Rh 3d5/2"}, "method": {"name": "HSE06 without the valence electrons' spin–orbit coupling, with a core electron lifted to the Fermi level on one atom in a supercell of 40 atoms, and the valence electrons relaxed (ΔSCF)", "program": "dft", "known_error": "In our tests without moments, this calculation in HSE06 put 15 measured lines of elements past Ti too low by 0.4 to 2.8 eV, so only differences between one element's crystals should be set against measurements."}, "notes": ["The energies are the calculation's own, with no measured line to set their scale. In the supercell, the DFT code's search for a lower state of the electrons was off. Satellites, vibrations and surfaces are left out."], "structure": {"cell": {"a": 4.454, "c": 10.135}, "sites": [["Sr", "2a", 0, 0, 0], ["Rh", "2a", 0, 0, 0.351], ["Ge", "2a", 0, 0, 0.5904], ["Ge", "4b", 0, 0.5, 0.2468]], "relaxed_in": "r²SCAN", "starting_structure": "a calculated one from the Open Quantum Materials Database"}, "values": {"binding_energy_from_the_fermi_level_eV": 305.15, "counted_from": "the Fermi level"}, "ground_state": {"method": "r²SCAN", "program": "dft", "energy_above_hull_meV_per_atom": 0, "magnetic_order": "none"}, "notes_on_the_results": {"notes": ["The same calculation in plain r²SCAN gives 307.37 eV. Part of that difference is the core's own, and alike in all of the element's crystals."]}, "run_times": {"this_property": ["HSE06 single point (5 atoms, 256 k-points): 33 s on 16 vCPUs (AMD EPYC).", "HSE06 ΔSCF core-level binding energy from a ground state and a spin-polarised core-hole run (40 atoms, 32 k-points): 26 min on 32 vCPUs (AMD EPYC).", "r²SCAN single point (5 atoms, 256 k-points): 8 s on 4 vCPUs (AMD EPYC).", "r²SCAN ΔSCF core-level binding energy from a ground state and a spin-polarised core-hole run (40 atoms, 32 k-points): 74 s on 16 vCPUs (AMD EPYC).", "Together these used 14 vCPU-hours."]}}